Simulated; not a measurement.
{"formula": "Sc6Co2Ge", "space_group": "Immm", "property": "magnetic ground state among collinear orders", "method": {"name": "r²SCAN", "program": "dft", "known_error": "On metals of V to Ni other than oxides and halides in our tests, it told rightly whether a magnet has a net moment or is an antiferromagnet in 82 of 96, made strong magnets' net moments 14% too large on average, and gave moments to 13 of 22 that have no magnetic order. Its competing phases and elements may have used any of our builds. Put on one zero, their energies agreed within 0.13 meV per atom in nine of ten, but about one magnetic run in fifty ended in another state."}, "notes": ["r²SCAN puts the magnetic metals Cr, Fe and Co too low in energy beside many of their compounds, so one that has been made can seem unstable, most of all where that element is among its competing phases."], "structure": {"cell": {"a": 8.72, "b": 8.768, "c": 9.046}, "sites": [["Sc", "8l", 0, 0.2971, 0.2381], ["Sc", "8m", 0.1921, 0, 0.1738], ["Sc", "8n", 0.2776, 0.3178, 0], ["Co", "4g", 0, 0.1581, 0], ["Co", "4i", 0, 0, 0.38], ["Ge", "2b", 0, 0.5, 0.5], ["Ge", "2d", 0.5, 0, 0.5]], "relaxed_in": "r²SCAN", "starting_structure": "a calculated one from the Alexandria database"}, "values": {"magnetic_order": "none", "kind_of_order_is_decided_in_this_method": true, "net_moment_μB_per_formula_unit": 0.0}, "ground_state": {"method": "r²SCAN", "program": "dft", "energy_above_hull_meV_per_atom": 42}, "notes_on_the_results": {"notes": ["No lower state came from starting with parallel or opposed spins. The first, coarse run had moments, which died in the relaxation."]}}